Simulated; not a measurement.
{"formula": "RbMgBO3", "space_group": "P2_13", "property": "relaxed structure and formation energy", "method": {"name": "r²SCAN", "program": "dft", "known_error": "On oxides and halides in our tests, it missed measured formation enthalpies by 0.07 eV per atom and volumes by 1% on average. Its competing phases and elements may have used any of our builds. Put on one zero, their energies agreed within 0.13 meV per atom in nine of ten, but about one magnetic run in fifty ended in another state."}, "notes": ["A learned potential took the relaxation's first steps, and DFT finished it. No distortion of lower symmetry was looked for, except any that an order of spins or orbitals brings, so the crystal may be unstable against one.", "The hull is built from a list of measured and predicted phases of these elements, in the same method. Most of those were relaxed by a learned potential and then loosely by DFT, which in a few left the potential's cell as it was.", "The formation energy is relative to bcc Rb, hcp Mg, α-rhombohedral B and O₂ molecules.", "Our list of phases has no other structure of this formula, so none was compared.", "The gap in r²SCAN is typically 20 to 30% too narrow, by our tests."], "structure": {"cell": {"a": 6.936}, "sites": [["Rb", "4a", 0.1079, 0.1079, 0.1079], ["Mg", "4a", 0.39, 0.39, 0.39], ["B", "4a", 0.8531, 0.8531, 0.8531], ["O", "12b", 0.0002, 0.347, 0.7797]], "relaxed_in": "r²SCAN", "before_relaxation": {"source": "a calculated one from the Materials Project", "space_group": "P2_13", "cell": {"a": 7.022}, "sites": [["Rb", "4a", 0.1086, 0.1086, 0.1086], ["Mg", "4a", 0.3904, 0.3904, 0.3904], ["B", "4a", 0.8529, 0.8529, 0.8529], ["O", "12b", 0.0012, 0.3466, 0.7796]]}}, "values": {"formation_energy_eV_per_atom": -2.619, "energy_above_hull_meV_per_atom": 0, "cohesive_energy_eV_per_atom": 5.48, "band_gap_eV": 5.13, "gap_is_direct": false, "least_direct_gap_eV": 5.27, "density_g_per_cm3": 3.36, "volume_Å3_per_atom": 13.9, "magnetic_order": "none", "dimensions_of_bonding": 3, "is_polar": false, "nearest_neighbours_Å": {"B–O": 1.37, "Mg–O": 2.12, "Rb–O": 2.85}, "neighbours": {"Rb": "9 O (3 at 2.85, 3 at 2.91 and 3 at 3.33 Å)", "Mg": "6 O (3 at 2.12 and 3 at 2.16 Å)", "B": "3 O at 1.37 Å", "O": "1 B at 1.37 Å, 2 Mg at 2.12 and 2.16 Å and 3 Rb (1 at 2.85, 1 at 2.91 and 1 at 3.33 Å)"}, "shortest_distances_of_other_pairs_Å": {"Rb–B": 3.06, "Rb–Mg": 3.39}, "lowest_mixture_of_other_formulas": [{"formula": "RbBO2", "space_group": "R-3c", "share_of_atoms": 0.667, "formation_energy_eV_per_atom": -2.44, "structure_is_from": "the Materials Project"}, {"formula": "MgO", "space_group": "Fm-3m", "share_of_atoms": 0.333, "formation_energy_eV_per_atom": -2.973, "structure_is_from": "the Materials Project"}], "energy_above_that_mixture_meV_per_atom": -1}, "notes_on_the_results": {"notes": ["Through its 6 O, Mg shares edges with 3 B, and corners with 6 Mg (Mg–O–Mg 168°). Through its 3 O, B shares edges with 3 Mg. That count leaves out Rb.", "The relaxed crystal is itself among the listed phases, one from the Materials Project, and the Materials Project or the COD lists a sample in its space group.", "No moments survive from a start with parallel spins.", "The band gap is indirect, from a point near k = (0.23, 0.17, 0.17) to Γ. The least direct gap lies at a point near k = (0.03, 0.03, 0.03). Here k is in the reciprocal axes of the conventional cell."]}, "run_times": {"relaxation_and_ground_state": ["r²SCAN single point, 2 runs (24 atoms): 11 s (108 k-points) and 18 s (32 k-points, spin-polarised) on 4 vCPUs (AMD EPYC).", "r²SCAN relaxation (24 atoms, 32 k-points, 4 steps): 17 s on 4 vCPUs (AMD EPYC).", "r²SCAN single point with band energies (24 atoms, 32 k-points, bands at 33 k-points): 12 s on 16 vCPUs (AMD EPYC).", "r²SCAN single point with band energies, 2 runs (24 atoms, 32 k-points): 10 s (bands at 9 k-points) and 10 s (bands at 15 k-points) on 4 vCPUs (AMD EPYC).", "Together these used 7.6 vCPU-minutes."]}}